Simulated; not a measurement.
{"formula": "Mn2SiO3(OH)2·H2O", "space_group": "Pca2_1", "property": "magnetic ordering temperature, exchange couplings and magnons", "method": {"name": "r²SCAN+U+rVV10 (U = 1.7 eV on Mn) fit to collinear orders' energies, with a classical Monte Carlo", "program": "The DFT code and UppASD 6.0.2", "known_error": "On oxides and fluorides with a U it was mostly too low, and came within a quarter of the measured ordering temperature for 7 of 9 in our first test but only 1 of 11 in a second, where it gave 0.1 to 2 times the measured one, and it was far too high for a ferromagnetic iodide."}, "notes": ["These values belong to the calculated collinear order, which may well not be the real one, and another order would have others.", "The couplings are from the energies of collinear orders, with the relaxed crystal held. 23 runs were made, in cells of up to 104 atoms. The k-meshes have 12 to 24 points.", "The Curie–Weiss temperature is much rougher than an ordering temperature, and can have the wrong sign where couplings compete.", "A coupling's neighbours are the number of such pairs that an atom of its first site has, on average.", "With the same couplings, quantum spins S would have mean-field and Curie–Weiss temperatures (S + 1)/S times as large as these classical ones.", "With a U the couplings and magnons may still be too strong. Classical spins order too low, which can hide that in the temperature.", "An element's sites are numbered as they come in the structure.", "The remaining notes are on the crystal's structure and ground state.", "In our tests on oxides of divalent Mn or Ni, the gap in r²SCAN with a U was mostly too narrow, by up to 1.8 eV.", "r²SCAN+U+rVV10 can choose the wrong magnetic order, or give one to a crystal that really has none."], "caution": "Some of these results are doubtful; see the notes after them.", "structure": {"cell": {"a": 12.672, "b": 7.178, "c": 5.322}, "sites": [["Mn", "4a", 0.0409, 0.1696, 0], ["Mn", "4a", 0.1891, 0.183, 0.4797], ["H", "4a", -0.0006, 0.334, 0.5038], ["H", "4a", 0.0636, 0.4804, 0.6795], ["H", "4a", 0.1187, 0.889, 0.2335], ["H", "4a", 0.1818, 0.4601, 0.1288], ["Si", "4a", 0.1855, 0.7879, 0.7949], ["O", "4a", 0.0518, 0.3432, 0.6446], ["O", "4a", 0.0727, 0.6913, 0.7492], ["O", "4a", 0.0754, 0.9851, 0.3078], ["O", "4a", 0.1762, 0.3256, 0.1316], ["O", "4a", 0.1818, 0.0124, 0.8076], ["O", "4a", 0.2307, 0.7172, 0.0738]], "relaxed_in": "r²SCAN+U+rVV10 (U = 1.7 eV on Mn)", "starting_structure": "a measured one from the Crystallography Open Database"}, "values": {"neel_temperature_K": 10, "mean_field_temperature_K": 67, "curie_weiss_temperature_K": -83, "model_keeps_the_order": true, "magnon_bandwidth_meV": 7.4, "fastest_magnon_speed_km_per_s": 2.2, "mean_spins_with_what_they_induce_μB": {"Mn1": 5.0, "Mn2": 5.0}, "chief_couplings": [{"pair": "Mn2–Mn2", "distance_Å": 3.08, "neighbours": 2, "spins": "opposed", "J_meV": -7.9}, {"pair": "Mn1–Mn2", "distance_Å": 3.17, "neighbours": 1, "spins": "parallel", "J_meV": -2.68}, {"pair": "Mn1–Mn2", "distance_Å": 3.35, "neighbours": 1, "spins": "parallel", "J_meV": -0.29}, {"pair": "Mn1–Mn2", "distance_Å": 3.42, "neighbours": 1, "spins": "opposed", "J_meV": -0.42}, {"pair": "Mn1–Mn2", "distance_Å": 3.86, "neighbours": 1, "spins": "opposed", "J_meV": -4.51}, {"pair": "Mn1–Mn2", "distance_Å": 5.73, "neighbours": 1, "spins": "parallel", "J_meV": 0.07}, {"pair": "Mn1–Mn2", "distance_Å": 6.24, "neighbours": 1, "spins": "opposed", "J_meV": -0.31}, {"pair": "Mn1–Mn1", "distance_Å": 3.75, "neighbours": 2, "spins": "opposed", "J_meV": -5.51}]}, "ground_state": {"method": "r²SCAN+U+rVV10", "program": "dft", "energy_above_hull_meV_per_atom": 0, "magnetic_order": "antiferromagnetic"}, "notes_on_the_results": {"notes": ["They are fitted to E = −Σ J e·e over pairs of unit vectors, so a positive J favours parallel spins. There are 16 couplings, out to 6.5 Å, which take in those of longer bonds. Of the couplings, 8 are too small to tell from none, and taken as none. The fit has no separate term for one bond within that reach, at 6.42 Å, so its coupling is either missing or taken in by others. The fit misses the energies by 0.06 meV per spin, where those energies span 19 meV per spin.", "All of one atom's couplings add up to: Mn1 +13.4, Mn2 +18.1 meV. In such a sum each counts as positive where it favours this order. In the model, parallel spins lie 19 meV per spin above this order, with the structure held.", "In the model this order is stable against every small turn, so no spiral, canting or other order lies lower.", "In one direction its order has next to no stiffness, since its layers or chains are hardly coupled or since couplings cancel, and a lone layer or chain of such spins never quite orders. So the Monte Carlo's figure is only an estimate: the temperature at which the order spreads across the finite sample that was simulated, or across one of its layers. Whether and where the real crystal orders would depend on its anisotropy and on quantum fluctuations, which are left out.", "The magnons are from linear spin-wave theory without anisotropy. The long waves' speed in the slowest direction couldn't be settled."]}, "run_times": {"this_property": ["r²SCAN+U+rVV10 single point, 23 runs (spin-polarised): from 19 s (52 atoms, 24 k-points) to 39 s (104 atoms, 16 k-points) on 16 vCPUs (AMD EPYC), summing to 11 min.", "UppASD, classical Heisenberg Monte Carlo temperature scan with the model's ground state and spin waves (8 spins and 32 couplings per cell, supercells of some thousands of spins): 60 s on 16 vCPUs (AMD EPYC).", "Together these used 3.2 vCPU-hours."]}}